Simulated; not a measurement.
{"formula": "LaCeTaN4", "space_group": "Cmcm", "property": "refractive index and optical absorption", "method": {"name": "r²SCAN by independent particles, moved to HSE06's gap, without excitons, local fields, phonons or spin–orbit coupling", "program": "dft", "known_error": "In our tests on 54 crystals with direct gaps over 1.2 eV, it missed the refractive index measured below the gap by 3% on average, while Abbe numbers were about a quarter too high, and absorption near the edge was often only half the measured."}, "notes": ["The onsets share the error of HSE06's gap. In our three tests on gaps that end in an empty f level, HSE06 without spin–orbit coupling lay 0 to 1.1 eV above the measured optical gap.", "Coordinates of k are in the reciprocal axes of the conventional cell.", "The remaining notes are on the crystal's structure and ground state.", "With spin–orbit coupling a gap in r²SCAN is usually too narrow, so it needn't be nearer the real one than the gap without."], "caution": "Some of these results are doubtful; see the notes after them.", "values": {"refractive_index_at_long_wavelengths": 3.34, "electronic_permittivity": 11.2, "refractive_index_at_589_nm": 3.74, "refractive_index_at_589_nm_by_polarisation": {"along a": 3.49, "along b": 4.2, "along c": 3.49}, "birefringence_at_long_wavelengths": 0.125, "birefringence_at_589_nm": 0.718, "abbe_number": null, "onset_of_direct_absorption_at_1_per_μm_eV": 1.2, "onset_above_band_gap_eV": 0.01, "onset_of_direct_absorption_at_10_per_μm_eV": 1.69, "direct_absorption_at_589_nm_per_μm": 25, "efficiency_of_an_ideal_solar_cell_0.5_μm_thick_by_direct_absorption_percent": 32.9}, "structure": {"cell": {"a": 5.704, "b": 12.533, "c": 5.727}, "sites": [["La", "4c", 0, 0.1086, 0.25], ["Ce", "4c", 0, 0.3976, 0.25], ["Ta", "4c", 0, 0.7625, 0.25], ["N", "4c", 0, 0.5644, 0.25], ["N", "4c", 0, 0.9182, 0.25], ["N", "8d", 0.25, 0.25, 0]], "relaxed_in": "r²SCAN", "starting_structure": "a calculated one from the Alexandria database"}, "ground_state": {"method": "r²SCAN", "program": "dft", "energy_above_hull_meV_per_atom": 40, "magnetic_order": "none"}, "notes_on_the_results": {"notes": ["Every transition is moved up by 0.65 eV, which makes the least direct gap 1.20 eV, as in HSE06. That is also its band gap, to within 0.02 eV.", "The transition across r²SCAN's least direct gap, at the zone-boundary point k = (0, 1, 0), is weak: its Kane energy 2|p|²/m is 0.68 eV, as a mean over polarisations (2.1 along a, 0.00 along b and 0.00 along c). The first transition at that point whose mean Kane energy is 1 eV or more lies 2.81 eV higher.", "Some polarisation reaches 1 per μm at 1.20 eV, and at 1.52 eV all of them do, a spread of 0.32 eV. By axis, it is first reached at 1.20 eV along a, 1.52 eV along b and 1.25 eV along c.", "Up to 8 eV, the mean ε₂, smoothed by 0.1 eV, has peaks of 10 at 2.3 eV and 8.3 at 5.0 eV.", "Light of 589 nm lies above the direct gap, so the index there is the real part of a complex one, which we haven't tested and which can change fast with the wavelength. The mean index doesn't rise from 656 nm to 486, where it is 3.88 and 3.01, so it has no Abbe number.", "Sunlight (AM1.5G) offers 40.3 mA/cm² above the band gap of 1.19 eV, of which a film 500 nm thick on a mirror, with no reflection at its front, absorbs 39.7. With only the radiative loss of a perfect absorber with that gap, a film's efficiency would be 32.9%. That is as uncertain as the absorption near the edge.", "The shift exceeds the gap that it corrects, so the strength of the absorption near the edge is uncertain. r²SCAN misplaces the f levels of La and Ce, so the transitions from or to them are unreliable.", "Spin–orbit coupling, which is left out, narrows the least direct gap by 0.12 eV, and may move the onsets by as much.", "The remaining notes are on the crystal's structure and ground state.", "At its size, the gap in r²SCAN is typically 20 to 40% too narrow, by our tests, and can be under half the real one."]}, "run_times": {"this_property": ["HSE06 single point with band energies (14 atoms, 90 k-points, bands at 10 k-points): 7.9 min on 16 vCPUs (Intel Xeon).", "r²SCAN single point with independent-particle optics (14 atoms, 144 k-points, 36-point k-mesh for the optics, 158 bands, k·p interpolation between the k-points): 2.6 min on 4 vCPUs (Intel Xeon).", "r²SCAN single point with independent-particle optics (14 atoms, 144 k-points, 1 k-point for the optics, 77 empty bands): 62 s on 4 vCPUs (Intel Xeon).", "Together these used 2.4 vCPU-hours."]}}